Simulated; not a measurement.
{"conductor": "Ag (fcc)", "space_group": "Fm-3m (225)", "shape": "a free-standing wire along [110]", "atoms_in_the_bare_cut's_repeat": "Ag8", "nominal_diameter_nm_at_r²SCAN's_lattice": 0.78, "series": ["The wires of Ag (fcc) along [110]", "Conductors' bare wires of about 0.8 nm in diameter"], "about": "The ballistic conductance counts the channels that are open along the current, with the atoms at rest. It's the most that this perfect periodic structure could pass, with ideal contacts, and isn't a resistivity: a real line conducts far less once it's longer than a mean free path, and roughness can scatter its surface's states most.", "method": "Plane-wave PAW DFT in VASP, in r²SCAN, PBEsol, RPBE and PBEsol+SOC, at 450 eV, with the datasets Ag, about 11 Å of vacuum and no dipole correction. The structure is r²SCAN's, and in PBEsol and RPBE it's scaled evenly to that method's own bulk volume, without being relaxed again. PBEsol+SOC adds spin–orbit coupling to PBEsol's converged potential, without further self-consistency. The self-consistent run, which gives the work function, has a Gaussian smearing of 0.06 eV, and k-points that span 60 Å or more. In its fixed potential we took the bands and their slopes at 106 k-points in r²SCAN, on a mesh that is 8 times as fine near the Fermi level. Our own script then continued each level linearly across its cell of that mesh, found the chemical potential at 300 K, and averaged the number of open channels over the electrons' energies. The bulk's values are calculated likewise, along the same direction. The nominal diameter and cross-section are those of a cylinder that holds the conductor's atoms at the bulk's mean volume for an atom. The excess energy is at 0 K, over as much of the bulk crystal as its atoms make. 1 fΩ m² is 10⁻¹⁵ Ω m², and one quantum is 77.5 µS.", "structure_found_by": "Of the round cuts of about this diameter through the crystal, we took the one that breaks the fewest bonds for its girth, by a count of bonds and not by DFT. It keeps r²SCAN's bulk lattice along its axis, in the shortest repeat. PBEsol relaxed all its atoms, both as cut and from a shaken start with no symmetry. The shaken one ended no lower, to within 5 meV, so r²SCAN then relaxed the other. Longer repeats and other packings weren't searched, so it needn't be the lowest form, and a real wire might reconstruct or break up. r²SCAN's relaxation has 0.1 eV of smearing, and k-points that span 40 Å or more. With those it also tried a start with parallel moments and one with mixed signs. No moment of 0.1 μB stayed that lowers the cell by 3 meV, so the final runs start with no spin. r²SCAN was also searched again with its final run's settings, from parallel and mixed moments, and the lowest settled state is taken if it's over 3 meV lower, in that method alone and with no further relaxation.", "tests": "Our sums gave free electrons' exact conductance within 1% in one, two and three dimensions, but they can miscount at a node or a small gap, usually upwards, unless the mesh there is very fine. Several metals' bulk conductances are within about 1% of those that a second code, our DFT code, gave by another method, and CoSi's and CuAl2's within 3%. A finer mesh moved most tested bulks' by at most about 1%. In six wires, of Cu, Ru, Mo, NiAl, CoSi and NbAs, a cutoff of 600 eV, 5 Å more vacuum or denser k-points in the self-consistent run moved r²SCAN's conductance by at most 1.3%, its excess energy by 0.2% and its work function by 0.09 eV (2%). Two other settings matter more. ", "lab_check": "The conductance hasn't been checked against measurements. The work functions missed our check, on 24 clean faces of ten elements, in films of 1.5 nm or more, against Derry, Kern and Worth's recommended values (as arXiv:1902.07811 quotes them). On average r²SCAN's were 0.28 eV (5.9%) off, PBEsol's 0.20 eV (4.2%) and RPBE's 0.41 eV (8.7%), mostly too low, where our mark was 5%. Their changes between faces were 38 to 43% off, against a mark of 35%, though about 89% had the right sign.", "results": {"r²SCAN": {"ballistic_conductance_along": {"[110]": {"in_quanta_of_2e2_over_h": 5.99, "per_area_of_the_cross_section_per_fOhm_m2": 0.973, "the_bulk's_per_fOhm_m2": 0.907, "over_the_bulk's": 1.07, "quanta_with_the_chemical_potential_shifted_by_eV": {"-0.2": 5.98, "-0.1": 6.0, "+0.1": 5.73, "+0.2": 5.11}, "conductivity_over_the_bulk's_if_all_states_had_one_lifetime": 1.03}}, "density_of_states_at_the_chemical_potential_per_eV_and_atom_of_the_conductor": 0.264, "the_bulk's_density_of_states": 0.258, "work_function_eV": 4.3, "excess_energy_eV_per_atom": 0.588, "excess_energy_per_nominal_surface_J_m2": 1.06}, "PBEsol": {"lengths_scaled_by": 0.9872, "ballistic_conductance_along": {"[110]": {"in_quanta_of_2e2_over_h": 5.98, "per_area_of_the_cross_section_per_fOhm_m2": 0.998, "the_bulk's_per_fOhm_m2": 0.925, "over_the_bulk's": 1.08, "quanta_with_the_chemical_potential_shifted_by_eV": {"-0.2": 5.98, "-0.1": 6.0, "+0.1": 5.68, "+0.2": 5.07}, "conductivity_over_the_bulk's_if_all_states_had_one_lifetime": 1.03}}, "density_of_states_at_the_chemical_potential_per_eV_and_atom_of_the_conductor": 0.271, "the_bulk's_density_of_states": 0.262, "work_function_eV": 4.46, "excess_energy_eV_per_atom": 0.626, "excess_energy_per_nominal_surface_J_m2": 1.16}, "RPBE": {"lengths_scaled_by": 1.0253, "ballistic_conductance_along": {"[110]": {"in_quanta_of_2e2_over_h": 5.9, "per_area_of_the_cross_section_per_fOhm_m2": 0.913, "the_bulk's_per_fOhm_m2": 0.867, "over_the_bulk's": 1.05, "quanta_with_the_chemical_potential_shifted_by_eV": {"-0.2": 5.99, "-0.1": 5.99, "+0.1": 5.23, "+0.2": 5.54}, "conductivity_over_the_bulk's_if_all_states_had_one_lifetime": 0.975}}, "density_of_states_at_the_chemical_potential_per_eV_and_atom_of_the_conductor": 0.294, "the_bulk's_density_of_states": 0.284, "work_function_eV": 4.16, "excess_energy_eV_per_atom": 0.373, "excess_energy_per_nominal_surface_J_m2": 0.64}, "PBEsol+SOC": {"lengths_scaled_by": 0.9872, "ballistic_conductance_along": {"[110]": {"in_quanta_of_2e2_over_h": 5.98, "per_area_of_the_cross_section_per_fOhm_m2": 0.998, "the_bulk's_per_fOhm_m2": 0.925, "over_the_bulk's": 1.08, "quanta_with_the_chemical_potential_shifted_by_eV": {"-0.2": 5.98, "-0.1": 5.99, "+0.1": 5.69, "+0.2": 5.08}, "conductivity_over_the_bulk's_if_all_states_had_one_lifetime": 1.03}}, "density_of_states_at_the_chemical_potential_per_eV_and_atom_of_the_conductor": 0.272, "the_bulk's_density_of_states": 0.263}}, "agreement_on_the_conductance_per_area": {"[110]": {"range_across_methods_as_percent_of_their_mean": 9, "it_is": "above the bulk's in every method"}}, "inside_the_wire": {"about": "In r²SCAN. The shares of the conductance along [110] weigh each state by its projections on the atoms' spheres, which favour d orbitals.", "a_bond_joins_atoms_of_the_ideal_cut_within_A": 3.48, "percent_of_the_bulk's_bonds_lost": 33, "mean_change_in_a_bond's_length_percent": -1.5, "widest_distance_across_between_nuclei_A": 6.0, "percent_of_atoms_that_lost_a_bond": 88, "percent_of_the_conductance_on_those": 87}, "structure_in_r²SCAN": {"repeat_A": [[2.9027, 0.0, 0.0]], "currents'_directions": {"[110]": [1.0, 0.0, 0.0]}, "atoms_A": [["Ag", 0.0, 4.17, 7.612], ["Ag", 1.451, 6.682, 7.514], ["Ag", 1.451, 4.912, 10.013], ["Ag", 1.451, 3.35, 5.303], ["Ag", 1.451, 1.72, 7.605], ["Ag", 0.0, 5.773, 5.282], ["Ag", 0.0, 2.503, 9.897], ["Ag", 0.0, 7.289, 9.82]]}, "run_times": ["r²SCAN relaxation of a bulk crystal, in VASP (1 atoms): 16 s on 16 vCPUs (Intel Xeon).", "r²SCAN bands of a bulk crystal, in VASP (1 atoms): 154 s on 16 vCPUs (AMD EPYC).", "PBEsol relaxation of a bulk crystal, in VASP, 2 runs (1 atoms): 5 to 8 s each on 16 vCPUs (Intel Xeon).", "PBEsol bands of a bulk crystal, in VASP (1 atoms): 69 s on 16 vCPUs (AMD EPYC).", "RPBE relaxation of a bulk crystal, in VASP, 2 runs (1 atoms): 6 to 12 s each on 16 vCPUs (Intel Xeon).", "RPBE bands of a bulk crystal, in VASP (1 atoms): 113 s on 16 vCPUs (Intel Xeon).", "PBEsol bands with spin–orbit coupling of a bulk crystal, in VASP (1 atoms): 325 s on 16 vCPUs (Intel Xeon).", "PBEsol relaxation of a wire, in VASP, 2 runs (8 atoms): 95 to 128 s each on 16 vCPUs (AMD EPYC, Intel Xeon).", "r²SCAN relaxation of a wire, in VASP (8 atoms): 191 s on 16 vCPUs (AMD EPYC).", "r²SCAN single point of a wire, in VASP, 4 runs (8 atoms): 157 to 295 s each on 16 vCPUs (AMD EPYC).", "r²SCAN bands of a wire, in VASP (8 atoms): 613 s on 16 vCPUs (AMD EPYC).", "r²SCAN single point of a bulk crystal, in VASP (1 atoms): 159 s on 16 vCPUs (AMD EPYC).", "PBEsol bands of a wire, in VASP (8 atoms): 373 s on 16 vCPUs (AMD EPYC).", "PBEsol single point of a bulk crystal, in VASP (1 atoms): 32 s on 16 vCPUs (AMD EPYC).", "RPBE bands of a wire, in VASP (8 atoms): 271 s on 16 vCPUs (AMD EPYC).", "RPBE single point of a bulk crystal, in VASP (1 atoms): 54 s on 16 vCPUs (Intel Xeon).", "PBEsol bands with spin–orbit coupling of a wire, in VASP (8 atoms): 1,606 s on 16 vCPUs (AMD EPYC)."]}